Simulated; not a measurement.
{"formula": "BiHgO2Br", "space_group": "P2_1/m", "property": "one free layer's structure and bands, and the energy to peel it off the crystal", "method": {"name": "r²SCAN+rVV10, with HSE06 for the gap that is marked so", "program": "dft", "known_error": "In our tests its exfoliation energies lay within the wide scatter of measurements for three crystals and 35% under the one measurement for a fourth, the gaps of 11 monolayers were on average a fifth narrower than tunnelling spectra give on a substrate (which itself narrows them), and the ionisation energies of three dichalcogenides were within 0.15 eV of the usual values on a substrate, so that with the narrow gaps their affinities came out 0.4 to 0.6 eV too large, while wide-gap BN's ionisation energy was 1.5 eV too small. Those tests were all without HSE06."}, "notes": ["The layer's other figures leave out spin–orbit coupling.", "The layer was relaxed with about 14 Å of vacuum between its images, keeping its symmetry, and wasn't tested for distortions or unstable vibrations. Its cell is converged to about 0.3% by its stress, with any steps made between relaxations in fixed cells.", "The space group and the ground state are the bulk crystal's, as are the sizes of the errors in the later notes, though their warnings about the method hold for the layer too.", "The remaining notes are on the crystal's structure and ground state.", "The gap in r²SCAN+rVV10 is typically 20 to 30% too narrow, by our tests."], "caution": "Some of these results are doubtful; see the notes after them.", "values": {"exfoliation_energy_meV_per_Å2": 37.6, "exfoliation_energy_meV_per_atom": 121, "exfoliation_energy_without_relaxing_the_layer_meV_per_Å2": 48.8, "layer_band_gap_eV": 2.94, "layer_gap_is_direct": true, "layer_valence_top_at": "Γ", "layer_conduction_bottom_at": "Γ", "layer_band_gap_hse06_eV": 3.75, "layer_band_gap_with_spin_orbit_eV": 2.87, "layer_ionisation_energy_eV": 6.74, "layer_electron_affinity_eV": 3.8, "layer_magnetic_order": "none", "layer_thickness_between_outermost_nuclei_Å": 6.59, "layer_strain_when_freed_percent": {"least": -3.1, "greatest": 1.5}, "layer_spacing_in_the_crystal_Å": 6.35, "shortest_contact_between_layers_Å": 3.39}, "structure": {"free_layer": {"layer_group_in_its_standard_setting": "p2_1/m11", "cell": {"a": 4.278, "b": 7.395, "gamma": 90.0}, "columns": ["element", "x", "y", "height_Å"], "atoms": [["Bi", 0.75, 0.3855, -1.128], ["Bi", 0.25, 0.6145, 1.128], ["Hg", 0.75, 0.9137, -1.229], ["Hg", 0.25, 0.0863, 1.229], ["O", 0.25, 0.4178, -0.426], ["O", 0.25, 0.8557, -0.028], ["O", 0.75, 0.1443, 0.028], ["O", 0.75, 0.5822, 0.426], ["Br", 0.75, 0.7348, -3.293], ["Br", 0.25, 0.2652, 3.293]], "relaxed_in": "r²SCAN+rVV10"}, "bulk_crystal": {"cell": {"a": 6.448, "b": 4.216, "c": 7.635, "beta": 100.2}, "sites": [["Bi", "2e", 0.1775, 0.25, 0.4057], ["Hg", "2e", 0.1667, 0.25, 0.912], ["O", "2e", 0.9482, 0.25, 0.5844], ["O", "2e", 0.9879, 0.25, 0.1465], ["Br", "2e", 0.5304, 0.25, 0.8001]], "relaxed_in": "r²SCAN+rVV10", "starting_structure": "a calculated one, made by putting other elements into a structure from the Materials Project or the Crystallography Open Database and relaxing it with the learned potential PET-OMat"}}, "ground_state": {"method": "r²SCAN+rVV10", "program": "dft", "energy_above_hull_meV_per_atom": 16, "magnetic_order": "none"}, "notes_on_the_results": {"notes": ["The crystal's layers may have a better stacking, from which peeling would take more, but the search for it didn't settle.", "Where the edges lie is less sure than the gap, since other valleys may come close.", "In HSE06, by the DFT code, at the same positions and without spin–orbit coupling, the layer's gap is 3.75 eV, direct or nearly so. The crystal's gap in HSE06 is 2.64 eV.", "In the DFT code's r²SCAN+rVV10, the layer's gap is 2.87 eV with spin–orbit coupling and 2.94 eV without.", "The shortest contact between the crystal's layers is Bi–Br, which may be partly a chemical bond, unlike those in the van der Waals crystals of our tests.", "The longer bonds between the layers would make the crystal count as three-dimensional if all were about 0.1 Å shorter, so calling it layered says little about how firmly the layers hold."]}, "run_times": {"this_property": ["r²SCAN+rVV10 single point, 13 runs (10 atoms): from 6 s to 16 s (both of those: 90 k-points) on 4 vCPUs, summing to 2.1 min.", "r²SCAN+rVV10 relaxation in a fixed cell, 5 runs (10 atoms, 18 k-points, cell with vacuum): from 17 s to 39 s (both of those: 7 steps) on 4 vCPUs, summing to 2.0 min.", "r²SCAN+rVV10 single point, 2 runs (10 atoms, cell with vacuum): 10 s (15 k-points) and 17 s (18 k-points) on 4 vCPUs.", "r²SCAN+rVV10 single point with band energies, 2 runs (10 atoms, 18 k-points, bands at 48 k-points): 9 s and 12 s (cell with vacuum) on 16 vCPUs.", "r²SCAN+rVV10 single point with band energies, 2 runs (10 atoms, 18 k-points, bands at 10 k-points): 9 s (cell with vacuum) and 13 s on 4 vCPUs (AMD EPYC).", "HSE06 single point with band energies (10 atoms, 18 k-points, bands at 2 k-points): 25 s on 32 vCPUs (AMD EPYC).", "HSE06 single point with band energies (10 atoms, 48 k-points, bands at 4 k-points): 23 s on 16 vCPUs (Intel Xeon).", "r²SCAN+rVV10+SOC single point with band energies (10 atoms, 15 k-points, bands at 12 k-points, cell with vacuum): 15 s on 16 vCPUs (Intel Xeon).", "Together these used 49 vCPU-minutes."]}}